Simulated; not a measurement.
{"formula": "Ga2TeS4", "space_group": "I4/m", "property": "core-level shift in X-ray photoemission", "of": {"line": "S 2p", "reference": "2H-TaS₂, in space group 194"}, "method": {"name": "r²SCAN without spin–orbit coupling, with a core electron taken out of one atom in a supercell of 28 atoms, and the valence electrons relaxed (ΔSCF). Our own script subtracts the reference crystal's result", "program": "VASP 6.6.1, with our DFT code and pydefect 0.10.1 for a charged supercell's images", "known_error": "In our tests on 31 lines of mostly covalent crystals with a gap and no oxygen or halogen, it missed the measured shifts by 0.3 eV on average, usually too high, and by about 0.9 in diamond, AlN and ZnS, while in ionic oxides most shifts were about 1 eV too high."}, "notes": ["The hole leaves the supercell charged. The screening part includes a correction of +0.33 eV for its periodic images, with the electrons' permittivity of 5.8 to 8.0 that our DFT code gives in r²SCAN.", "Counted from the valence band's top, as the known error's measurements of such crystals are too, a shift tells as much of that top as of the atom's charge. Counted from the Fermi level, as most spectra are, the line would lie higher by up to that top's real distance from the conduction band. The top is r²SCAN's, whose error differs between kinds of state, so a small shift between two crystals with unlike tops may be the functional's.", "A positive shift is a higher binding energy than the reference's. The initial-state part is from the level's depth in the ground state, and the screening part is positive where the hole is screened less well than in the reference. Satellites, vibrations and surfaces are left out.", "The level's depth is from the crystal's own cell, and the screening part from two runs of the supercell with the same settings, with the hole and without. There the hole's atom is a species of its own, and the others may have softer PAW files.", "The reference was calculated at its measured structure.", "The remaining notes are on the crystal's structure and ground state.", "The gap in r²SCAN+rVV10 is typically 20 to 30% too narrow, by our tests."], "structure": {"cell": {"a": 7.246, "c": 6.138}, "sites": [["Ga", "4d", 0, 0.5, 0.25], ["Te", "2a", 0, 0, 0], ["S", "8h", 0.1662, 0.333, 0]], "relaxed_in": "r²SCAN+rVV10", "starting_structure": "a calculated one from the Alexandria database"}, "values": {"binding_energy_from_the_valence_band_top_eV": 161.32, "binding_energy_shift_eV": 0.51, "initial_state_part_eV": 0.14, "screening_part_eV": 0.37, "counted_from": "the valence band's top", "reference_counted_from": "the Fermi level"}, "ground_state": {"method": "r²SCAN+rVV10", "program": "our DFT code", "energy_above_hull_meV_per_atom": 8, "magnetic_order": "none"}, "run_times": {"this_property": ["Our DFT code, r²SCAN DFPT permittivity and Born charges with their ground state (7 atoms, 108 k-points, further k-points of its own for the field's response): 9 s on 16 vCPUs (AMD EPYC).", "pydefect, image-charge correction: 2 s on 4 vCPUs (AMD EPYC).", "Its runs, timed or not, include those on its reference."]}}